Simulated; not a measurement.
{"formula": "La3AgIn3", "space_group": "C2/m", "property": "orbital make-up of the electronic states", "method": {"name": "r²SCAN, with Löwdin's projections of the states", "program": "our DFT code", "known_error": "In our tests on 61 crystals, our DFT code and VASP agreed within 0.05 eV on a centre and 1 point on a share nine times in ten, but another choice of orbitals often changes a share by 10 to 60% of itself, and typically moves a centre by 0.1 eV, or by 0.3 for an early metal's d and 0.7 for a metal's p."}, "notes": ["Our DFT code projects the states on free atoms' orbitals, made orthogonal by Löwdin's method, and our own script averages over energy, so counts and shares are approximate.", "A shell's centre is the mean energy of the middle 80% of its filled states, over all its element's atoms, and its marks are the means around their 10% and 90% points. Its count includes its share of the bonds, so a formally empty shell has one too.", "Energies are from the Fermi level, and states are counted down to −12 eV, or −17 for La 5d, In 5s and In 5p. A shell may have gaps between its marks, so its centre is a mean and needn't be a level. Weight in a distant band can pull a mark far out, and the centre too.", "Densities of states are of both spins, and are converged to about 5%, except beside narrow peaks and in dips. Those at the Fermi level are averaged over about 0.1 eV, so beside a steep edge they take in its tail.", "The rest of the states lies in shells that aren't named, such as most elements' outer s, or in no orbital, as between the atoms. Most metals' empty p shells aren't projected on, so their neighbours' counts and shares take in part of that weight.", "The d shell of La is wide enough to take in part of the neighbours' states, so its weight in the filled states and at the Fermi level can be too high.", "The f shell of La is empty in the free atom, so its count is mixed in from other states, and its weight in the filled states and at the Fermi level depends much on the projection.", "These states are calculated without spin–orbit coupling, which would split In 5p."], "structure": {"cell": {"a": 11.621, "b": 4.868, "c": 15.997, "beta": 110.11}, "sites": [["La", "4i", 0.0479, 0, 0.3864], ["La", "4i", 0.0988, 0, 0.9217], ["La", "4i", 0.2386, 0, 0.2301], ["Ag", "4i", 0.252, 0, 0.6078], ["In", "4i", 0.368, 0, 0.4548], ["In", "4i", 0.3863, 0, 0.9234], ["In", "4i", 0.47, 0, 0.767]], "relaxed_in": "r²SCAN", "starting_structure": "a calculated one from the Alexandria database"}, "values": {"filled_shells": {"La 5d": {"electrons_per_atom": 2.0, "centre_eV": -1.53, "lower_mark_eV": -5.2, "upper_mark_eV": -0.2}, "La 4f": {"electrons_per_atom": 0.1, "centre_eV": -0.92, "lower_mark_eV": -3.7, "upper_mark_eV": -0.2}, "Ag 4d": {"electrons_per_atom": 9.7, "centre_eV": -4.84, "lower_mark_eV": -5.4, "upper_mark_eV": -4.3}, "In 5s": {"electrons_per_atom": 1.2, "centre_eV": -5.38, "lower_mark_eV": -6.8, "upper_mark_eV": -2.7}, "In 5p": {"electrons_per_atom": 2.3, "centre_eV": -1.44, "lower_mark_eV": -4.5, "upper_mark_eV": -0.3}}, "states_at_the_fermi_level_per_eV_per_atom": 0.61, "mean_states_per_eV_per_atom_in_ranges_from_the_fermi_level": {"−1.5 to 0 eV": 0.88, "−0.3 to 0 eV": 0.8, "0 to 0.3 eV": 0.79, "0 to 1.5 eV": 0.79}, "shares_at_the_fermi_level_percent": {"La 5d": 51, "In 5p": 36, "La 4f": 5, "Ag 4d": 1, "In 5s": 1, "the rest": 6}, "states_at_the_fermi_level_per_eV_per_atom_of_its_element": {"La 5d": 0.73, "La 4f": 0.072, "Ag 4d": 0.056, "In 5s": 0.015, "In 5p": 0.51}}, "ground_state": {"method": "r²SCAN", "program": "our DFT code", "energy_above_hull_meV_per_atom": 33, "magnetic_order": "none"}, "notes_on_the_results": {"notes": ["Within 1.5 eV of the Fermi level the density of states, per eV and atom and averaged over about 0.1 eV, is highest (1.66) at the upper end of that range. Within 1.5 eV of the Fermi level it is lowest (0.54) at +0.85 eV."]}, "run_times": {"this_property": ["Our DFT code, r²SCAN single point with density of states (14 atoms, 8×8×8 k-mesh, 15×15×15 k-mesh for the density of states): 5.6 min on 16 vCPUs (AMD EPYC)."]}}